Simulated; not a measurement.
{"material": "amorphous SiO₂/largely crystalline HfO₂ with an oxide layer of 75% Al and 25% Gd", "family": "dipole layers between amorphous silica and largely crystalline hafnia", "design": {"dopant": "Al", "codopant": "Gd", "share": 25}, "added_cations_1e14_per_cm2": {"Al": 5.44, "Gd": 1.81}, "method": "Learned potentials made this structure. NEP89 quenched the two films, and PET-MAD relaxed them, and then, with every mass set to 25 u, melted the middle of the stack at 5000 K, held it at 3200 K for 4.5 ps, cooled it to 1400 K in 9 ps and then to 100 K, and relaxed it. r²SCAN in VASP at 420 eV (PAW, Γ point, dipole correction) then relaxed it for up to 12 steps, towards 0.12 eV/Å. Atoms tagged 0 stayed where the potentials put them, and those tagged 2 moved as one body. A threshold shift is the vacuum step of a blank, which is the same stack with a layer of HfO₂, less this stack's. The learned potential is poor for open 4f shells, so it melted Y in place of Gd, and only the DFT relaxation tells the two apart. There Gd is trivalent, with its 4f electrons held in the core, so their levels are left out of the gap. Our DFT code has no PAW file of Eu, Gd or Yb with 4f in the core, so VASP calculated these cells. The undoped ones are our DFT code's.", "check_against_measurements": "This method missed its check: for six elements, differences between mean shifts were 0.32 V off, where 0.25 was allowed and predicting no change gives 0.44. That supports a large change's direction, and not its size. The other quantities are unchecked. Measured with Al alone, in other stacks: +40 mV for each 10¹⁴/cm² (Suarez-Segovia et al., IEEE Electron Device Letters), and +0.12 V for 0.56 nm of its oxide (Zheng et al., IEEE Transactions on Electron Devices, 2022). Measured with Gd alone, in other stacks: about −0.35 V from a cap of unknown dose, though +0.11 V without the gate's silicon overlayer (Caraveo-Frescas et al., Applied Physics Letters, 2012).", "limits": "There is no silicon channel, gate metal or fixed charge, and the layer was put at the interface by hand. The potentials have no explicit long-range electrostatics. PET-MAD's energies favour large dipoles more than r²SCAN's do, so it probably exaggerates differences between layers. The slab's free faces can set its gap. The melt's height is fixed by an assumed volume for each oxide, which the added thickness mostly repeats.", "note": "This is one small glass. Its step scatters from glass to glass by 0.6 to 1.2 V, depending on the layer, so only the mean of many is a prediction. A state's shares are of its weight inside VASP's PAW spheres, and another division would give other shares.", "zero_of_the_shifts": "The blank only adds HfO₂ to HfO₂, which should shift nothing, yet its vacuum step lies 0.26 ± 0.05 V from that of the stack with no layer, for an unknown cause. So the zero of these shifts is unsure by about that much, and those from the blank were mostly more negative than the measured ones. This layer's mean shift is negative from the blank and positive from the stack with no layer, so the calculation doesn't show which way it moves a threshold.", "threshold_shift_of_all_cells_V": {"mean": -0.094, "standard_error": 0.076, "cells": 127, "mean_from_the_stack_with_no_layer": 0.171}, "r2SCAN": {"vacuum_step_hafnia_less_silica_eV": -2.964, "slab_gap_eV": 2.482, "highest_filled_state_shares": {"Si": 0.01, "O": 0.99, "Hf": 0.0, "Al": 0.0, "Gd": 0.0}, "lowest_empty_state_shares": {"Si": 0.0, "O": 0.15, "Hf": 0.85, "Al": 0.0, "Gd": 0.0}, "threshold_shift_V": 2.002, "largest_force_left_eV_per_angstrom": 0.094, "dopants": {"Al": {"effective_coordination_number": 3.94, "oxygen_bond_angstrom": 1.775, "share_of_its_oxygens_on_Si": 0.37, "share_of_its_oxygens_on_Hf": 0.74}, "Gd": {"effective_coordination_number": 5.49, "oxygen_bond_angstrom": 2.32, "share_of_its_oxygens_on_Si": 0.42, "share_of_its_oxygens_on_Hf": 0.75}}, "Si_O_Si_bridges": 41, "oxygens_on_one_Si": 15, "O_O_bonds": 0}, "structure_from_the_learned_potentials": {"cell_angstrom": [10.5, 10.5, 29.0], "elements": "Si O Si O O Si Si O Si O O O O Si O Si O O O O Si O Si O O Si Si Si O O O O Si O O Si O O O Si O O O Si O Si O O O O O O O Si Si O O O O O O O Si Si Si O Si O O Si O O Hf Hf Hf Hf Hf O O O Hf Hf O Hf Hf O O O O O O Hf O O O O O O Hf Hf O Hf O O O O O O Hf O O O Hf O Hf O Hf Hf O O O O O Hf O Hf O O O O O Hf Hf O Hf Hf O O O O O O O O O O O Al Gd Al O O Gd O O O Al O Al O Al O O Al", "tags": "11110010100100000000010111100001010100101010001010110011000111111111001122212222211122112112121211111212111212122212112122121212122112212111212211111111111111111111", "positions_angstrom": [[7.829, 5.112, 9.053], [7.991, 6.476, 11.971], [1.431, 4.854, 12.114], [3.466, 7.731, 12.027], [0.617, 8.298, 5.949], [5.634, 7.336, 8.63], [7.736, 4.884, 11.995], [6.863, 6.361, 9.079], [2.93, 0.29, 14.013], [8.092, 10.269, 8.025], [0.619, 5.64, 6.085], [4.935, 7.968, 9.928], [3.835, 1.949, 5.459], [0.667, 4.243, 6.915], [4.625, 6.351, 7.804], [8.202, 0.136, 6.431], [4.425, 3.103, 7.7], [7.179, 9.641, 5.619], [0.771, 4.534, 8.513], [8.822, 2.155, 8.659], [4.677, 1.736, 8.539], [7.56, 4.349, 10.486], [8.435, 2.931, 7.293], [2.472, 9.05, 9.917], [5.388, 3.642, 15.096], [3.249, 6.333, 12.775], [4.281, 1.203, 11.604], [1.352, 7.004, 6.545], [7.817, 1.752, 6.308], [5.42, 7.312, 5.457], [9.778, 3.491, 6.593], [0.163, 10.155, 10.485], [3.579, 0.453, 6.102], [8.872, 4.065, 12.739], [2.006, 3.444, 6.482], [3.795, 8.735, 10.766], [9.753, 10.49, 5.95], [1.272, 7.04, 8.178], [3.093, 4.948, 11.916], [5.799, 8.831, 6.024], [4.451, 10.081, 11.404], [2.869, 7.014, 5.996], [5.52, 1.876, 12.403], [7.788, 0.97, 9.074], [6.238, 1.427, 8.863], [0.658, 9.84, 6.447], [9.257, 5.799, 8.95], [2.009, 0.063, 5.892], [0.168, 7.648, 10.057], [0.725, 9.852, 8.056], [9.727, 1.003, 12.504], [1.804, 9.676, 13.805], [3.978, 0.544, 7.68], [3.627, 3.347, 6.304], [9.365, 10.407, 11.372], [3.033, 1.288, 12.727], [5.976, 8.555, 7.617], [4.214, 4.76, 5.706], [7.401, 4.099, 7.816], [8.767, 7.676, 14.172], [8.921, 9.004, 12.089], [4.04, 1.804, 10.095], [3.64, 7.44, 16.196], [0.352, 6.043, 9.302], [7.961, 7.883, 12.752], [9.495, 4.609, 16.233], [0.87, 9.021, 9.507], [8.067, 0.46, 10.57], [4.566, 9.791, 5.541], [4.319, 6.324, 6.201], [0.942, 3.605, 12.986], [0.649, 5.318, 10.824], [6.806, 4.453, 22.011], [9.394, 2.7, 23.11], [4.143, 9.702, 23.102], [9.807, 2.566, 13.605], [9.396, 9.7, 23.107], [8.247, 0.953, 23.535], [5.397, 6.201, 21.526], [2.675, 6.202, 21.722], [1.56, 4.453, 22.013], [3.814, 8.96, 19.474], [9.25, 2.399, 17.879], [0.087, 3.981, 17.704], [9.393, 6.199, 23.109], [5.437, 4.456, 23.486], [7.02, 3.651, 17.408], [4.18, 3.531, 18.052], [0.187, 7.955, 23.476], [1.81, 8.526, 19.612], [2.672, 0.817, 15.617], [1.56, 7.953, 22.006], [9.622, 4.603, 19.27], [8.245, 4.453, 23.537], [2.174, 4.16, 19.709], [0.186, 4.448, 23.483], [8.197, 9.598, 17.474], [1.483, 0.954, 19.936], [3.337, 5.442, 18.598], [0.146, 9.991, 19.433], [3.188, 8.551, 17.445], [6.809, 7.948, 22.007], [4.868, 8.345, 15.645], [2.673, 2.705, 21.726], [9.018, 0.473, 19.65], [5.763, 1.384, 16.657], [10.278, 1.522, 15.409], [0.148, 2.695, 21.527], [2.775, 2.295, 19.128], [7.927, 6.199, 21.715], [7.279, 7.939, 19.951], [5.394, 2.711, 21.526], [6.81, 0.953, 22.008], [2.672, 9.704, 21.714], [1.074, 7.858, 17.568], [5.436, 0.954, 23.474], [4.493, 10.377, 16.73], [7.326, 9.827, 19.226], [8.247, 7.946, 23.535], [7.213, 4.573, 19.939], [7.922, 2.704, 21.721], [2.996, 7.956, 23.533], [8.017, 6.504, 17.682], [4.143, 2.704, 23.112], [7.761, 2.222, 14.368], [1.557, 0.952, 22.008], [4.508, 10.404, 14.385], [2.996, 0.951, 23.533], [2.117, 7.457, 15.628], [0.145, 9.704, 21.522], [5.437, 7.953, 23.478], [8.111, 7.987, 16.121], [7.992, 2.824, 19.397], [2.996, 4.456, 23.543], [4.145, 6.203, 23.111], [8.648, 6.394, 19.608], [5.396, 9.698, 21.519], [4.094, 6.024, 16.799], [6.706, 1.243, 19.77], [4.063, 7.053, 19.462], [0.152, 6.198, 21.529], [0.758, 10.089, 17.476], [0.187, 0.948, 23.481], [7.919, 9.7, 21.725], [3.585, 0.546, 18.414], [4.25, 6.22, 14.031], [6.419, 8.275, 12.98], [5.435, 3.128, 16.829], [0.56, 7.991, 14.11], [5.675, 5.319, 14.468], [1.464, 5.865, 17.856], [5.506, 9.444, 18.3], [8.108, 1.1, 16.194], [10.11, 7.941, 16.2], [6.399, 4.547, 12.972], [7.114, 9.631, 15.268], [5.738, 9.16, 14.27], [9.968, 7.918, 19.034], [1.106, 1.028, 16.469], [1.587, 6.263, 13.159], [7.834, 5.046, 16.651], [1.515, 2.446, 17.545], [6.949, 6.034, 15.456], [6.257, 2.814, 13.644]]}, "structure_after_r2SCAN": {"cell_angstrom": [10.5, 10.5, 29.0], "elements": "Si O Si O O Si Si O Si O O O O Si O Si O O O O Si O Si O O Si Si Si O O O O Si O O Si O O O Si O O O Si O Si O O O O O O O Si Si O O O O O O O Si Si Si O Si O O Si O O Hf Hf Hf Hf Hf O O O Hf Hf O Hf Hf O O O O O O Hf O O O O O O Hf Hf O Hf O O O O O O Hf O O O Hf O Hf O Hf Hf O O O O O Hf O Hf O O O O O Hf Hf O Hf Hf O O O O O O O O O O O Al Gd Al O O Gd O O O Al O Al O Al O O Al", "tags": "11110010100100000000010111100001010100101010001010110011000111111111001122212222211122112112121211111212111212122212112122121212122112212111212211111111111111111111", "positions_angstrom": [[7.86, 5.14, 9.003], [7.977, 6.64, 11.732], [1.478, 4.903, 12.024], [3.429, 7.871, 12.008], [0.617, 8.298, 5.949], [5.634, 7.336, 8.63], [7.813, 5.042, 11.899], [6.863, 6.361, 9.079], [2.886, 0.429, 13.837], [8.092, 10.269, 8.025], [0.619, 5.64, 6.085], [4.95, 7.975, 9.936], [3.835, 1.949, 5.459], [0.667, 4.243, 6.915], [4.625, 6.351, 7.804], [8.202, 0.136, 6.431], [4.425, 3.103, 7.7], [7.179, 9.641, 5.619], [0.771, 4.534, 8.513], [8.822, 2.155, 8.659], [4.677, 1.736, 8.539], [7.683, 4.365, 10.448], [8.435, 2.931, 7.293], [2.5, 9.091, 9.859], [5.358, 3.756, 14.902], [3.241, 6.433, 12.674], [4.281, 1.291, 11.513], [1.352, 7.004, 6.545], [7.817, 1.752, 6.308], [5.42, 7.312, 5.457], [9.778, 3.491, 6.593], [0.226, 10.223, 10.474], [3.579, 0.453, 6.102], [8.985, 4.397, 12.755], [2.006, 3.444, 6.482], [3.818, 8.809, 10.711], [9.753, 10.49, 5.95], [1.272, 7.04, 8.178], [3.132, 5.064, 11.786], [5.799, 8.831, 6.024], [4.464, 10.167, 11.327], [2.869, 7.014, 5.996], [5.53, 1.953, 12.297], [7.788, 0.97, 9.074], [6.238, 1.427, 8.863], [0.658, 9.84, 6.447], [9.268, 5.866, 8.866], [2.009, 0.063, 5.892], [0.192, 7.69, 10.066], [0.725, 9.852, 8.056], [9.743, 1.21, 12.372], [1.732, 9.852, 13.64], [3.978, 0.544, 7.68], [3.627, 3.347, 6.304], [9.427, 10.524, 11.331], [3.013, 1.434, 12.578], [5.976, 8.555, 7.617], [4.214, 4.76, 5.706], [7.401, 4.099, 7.816], [8.669, 7.654, 14.011], [9.067, 9.132, 12.149], [4.001, 1.888, 10.037], [3.642, 7.593, 15.921], [0.356, 6.062, 9.266], [7.958, 8.003, 12.581], [9.549, 4.755, 16.028], [0.892, 9.059, 9.497], [8.065, 0.432, 10.559], [4.566, 9.791, 5.541], [4.319, 6.324, 6.201], [1.035, 3.646, 12.909], [0.629, 5.349, 10.78], [6.679, 4.623, 21.655], [9.267, 2.87, 22.754], [4.016, 9.872, 22.746], [9.827, 2.764, 13.473], [9.269, 9.87, 22.751], [8.12, 1.123, 23.179], [5.27, 6.371, 21.171], [2.548, 6.372, 21.366], [1.433, 4.623, 21.658], [3.729, 9.19, 19.167], [9.326, 2.576, 17.689], [0.123, 4.165, 17.52], [9.266, 6.369, 22.753], [5.31, 4.626, 23.13], [7.061, 3.738, 17.144], [4.182, 3.704, 17.852], [0.06, 8.125, 23.12], [1.728, 8.745, 19.273], [2.678, 0.986, 15.42], [1.433, 8.123, 21.65], [9.546, 4.791, 19.017], [8.118, 4.623, 23.182], [2.045, 4.323, 19.39], [0.059, 4.618, 23.128], [8.164, 9.709, 17.25], [1.402, 1.131, 19.609], [3.307, 5.628, 18.367], [0.062, 10.163, 19.078], [3.166, 8.759, 17.14], [6.682, 8.118, 21.652], [4.918, 8.468, 15.425], [2.546, 2.875, 21.37], [8.937, 0.641, 19.351], [5.737, 1.523, 16.435], [10.288, 1.728, 15.206], [0.021, 2.865, 21.172], [2.758, 2.466, 18.864], [7.8, 6.369, 21.36], [7.213, 8.095, 19.635], [5.267, 2.881, 21.17], [6.683, 1.123, 21.652], [2.546, 9.873, 21.358], [1.07, 8.038, 17.244], [5.309, 1.124, 23.119], [4.468, 10.53, 16.46], [7.259, 9.985, 18.951], [8.12, 8.116, 23.179], [7.114, 4.712, 19.628], [7.795, 2.874, 21.365], [2.869, 8.126, 23.177], [8.042, 6.626, 17.42], [4.016, 2.874, 22.756], [7.78, 2.408, 14.174], [1.43, 1.122, 21.652], [4.458, 10.496, 14.199], [2.869, 1.121, 23.178], [2.113, 7.613, 15.364], [0.018, 9.874, 21.166], [5.31, 8.123, 23.123], [8.09, 8.105, 15.903], [7.97, 2.999, 19.109], [2.869, 4.626, 23.187], [4.018, 6.373, 22.756], [8.64, 6.594, 19.323], [5.269, 9.868, 21.163], [4.061, 6.203, 16.616], [6.642, 1.418, 19.461], [3.964, 7.288, 19.185], [0.025, 6.368, 21.173], [0.71, 10.271, 17.168], [0.06, 1.118, 23.126], [7.792, 9.87, 21.37], [3.528, 0.723, 18.146], [4.247, 6.333, 13.926], [6.431, 8.466, 12.726], [5.429, 3.259, 16.631], [0.478, 8.113, 13.779], [5.673, 5.42, 14.292], [1.457, 6.076, 17.613], [5.45, 9.627, 18.051], [8.133, 1.245, 15.989], [10.087, 8.14, 15.926], [6.44, 4.674, 12.817], [7.136, 9.774, 15.021], [5.747, 9.311, 14.039], [9.92, 8.093, 18.744], [1.114, 1.223, 16.238], [1.598, 6.296, 13.068], [7.875, 5.154, 16.406], [1.539, 2.639, 17.278], [6.916, 6.127, 15.28], [6.26, 2.95, 13.475]]}, "run_times": ["melt and quench of 2 cells with the learned potential PET-MAD, 64 runs (164 atoms): 2,095 to 5,584 s each on 4 vCPUs (AMD EPYC, Intel Xeon).", "r²SCAN relaxation in VASP, 128 runs (164 atoms): 663 to 18,390 s each on 16 vCPUs (AMD EPYC, Intel Xeon).", "HSE06 single point in VASP, 4 runs (164 atoms): 1,049 to 1,639 s each on 16 vCPUs (AMD EPYC, Intel Xeon)."]}